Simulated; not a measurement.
{"formula": "Ba4RhI3", "space_group": "P2/c", "property": "Bader charges", "method": {"name": "r²SCAN+rVV10, with Bader's analysis of the density", "program": "our DFT code", "known_error": "In our tests on over 100 crystals, our DFT code's and VASP's mean charges of an element differed by 0.01 e in the median, and by about 0.3 e at most, in perchlorates, where our DFT code's match a calculation with all the electrons."}, "notes": ["Sites are numbered by element in the order of the structure's list, and are given only where an element's atoms differ by 0.05 e or more.", "A Bader charge is not an oxidation state: in a salt it's usually smaller, and in an alloy it also counts how the atoms share the space.", "Our own script averages the atoms' charges, and gives any maximum of the density on a bond between two like atoms of a non-metal or metalloid to those atoms.", "Electrons between the atoms, as in an electride, count as an atom's unless the density has a maximum there.", "The values leave out spin–orbit coupling.", "The remaining notes are on the crystal's structure and ground state.", "Without a U, r²SCAN+rVV10 can turn an insulating oxide or halide with moments into a metal."], "caution": "The crystal's structure or ground state is in some doubt; see the notes after the results.", "structure": {"cell": {"a": 8.944, "b": 9.89, "c": 8.069, "beta": 109.82}, "sites": [["Ba", "4g", 0.2007, 0.1016, 0.4882], ["Ba", "4g", 0.2185, 0.3283, 0.9639], ["Rh", "2e", 0, 0.8694, 0.25], ["I", "2e", 0, 0.3933, 0.25], ["I", "2f", 0.5, 0.1187, 0.25], ["I", "2f", 0.5, 0.618, 0.25]], "relaxed_in": "r²SCAN+rVV10", "starting_structure": "a calculated one from the Alexandria database"}, "values": {"mean_charges_e": {"Ba": 1.17, "Rh": -2.08, "I": -0.87}, "charges_of_unlike_sites_e": {"Ba1": 1.14, "Ba2": 1.2}, "mean_basin_volumes_Å3": {"Ba": 32.0, "Rh": 44.5, "I": 54.4}}, "ground_state": {"method": "r²SCAN+rVV10", "program": "our DFT code", "energy_above_hull_meV_per_atom": 0, "magnetic_order": "ferromagnetic", "kind_of_order_is_decided_in_this_method": false}, "notes_on_the_results": {"notes": ["The remaining notes are on the crystal's structure and ground state.", "The magnetic order is undecided, since a rougher run with opposed spins, which are slight within the atomic spheres, ended near or below parallel spins and wasn't followed up. DFT often gives a metal weak moments that the real one lacks, so this one's may not be real."]}, "run_times": {"this_property": ["Our DFT code, r²SCAN+rVV10 single point with Bader charges (16 atoms, 150 k-points, spin-polarised): 4.0 min on 16 vCPUs (Intel Xeon)."]}}